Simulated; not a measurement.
{"formula": "RbSH", "space_group": "P2_1/m", "property": "band gap", "method": {"name": "HSE06, without phonons or spin–orbit coupling, but for the values that name the coupling", "program": "dft"}, "notes": ["The remaining notes are on the crystal's structure and ground state.", "A real form can lie above another if it is made at high pressure or temperature. DFT can also misrank two forms, as r²SCAN puts rutile above anatase, and hcp Co above bcc."], "values": {"band_gap_eV": 4.32, "gap_type": "direct", "valence_top_at": "Γ", "conduction_bottom_at": "Γ", "least_direct_gap_eV": 4.32, "band_gap_with_spin_orbit_eV": 4.3}, "structure": {"cell": {"a": 4.498, "b": 5.12, "c": 6.825, "beta": 102.24}, "sites": [["Rb", "2e", 0.2329, 0.25, 0.2619], ["H", "2e", 0.5278, 0.25, 0.8985], ["S", "2e", 0.2644, 0.25, 0.761]], "relaxed_in": "r²SCAN+rVV10", "starting_structure": "a calculated one from the Materials Project"}, "ground_state": {"method": "r²SCAN+rVV10", "program": "dft", "energy_above_hull_meV_per_atom": 13, "band_gap_eV": 3.65, "magnetic_order": "none"}, "notes_on_the_results": {"notes": ["The gap with spin–orbit coupling is HSE06's, less the 0.02 eV that the coupling takes from the gap in r²SCAN on this structure.", "The remaining notes are on the crystal's structure and ground state.", "The crystal lies 13 meV per atom above another structure of this formula, one built by analogy with a form of CsHS, in space group I4/m."], "on_the_method": {"known_error": "In our tests on crystals other than halides to which it gave 4 to 6 eV, HSE06 missed 14 measured band gaps by 0.4 eV on average, nearly always too narrow, and 28 edges of absorption by as much, either way."}}, "run_times": {"this_property": ["HSE06 single point with band energies (6 atoms, 36 k-points, bands at 8 k-points): 9 s on 16 vCPUs (AMD EPYC).", "r²SCAN single point, 2 runs (6 atoms): 7 s (60 k-points) and 8 s (270 k-points) on 4 vCPUs (AMD EPYC).", "r²SCAN single point with band energies, 2 runs (6 atoms, 60 k-points): 6 s (bands at 5 k-points) and 12 s (bands at 134 k-points) on 4 vCPUs (AMD EPYC).", "r²SCAN+SOC single point with band energies (6 atoms, 60 k-points, with a search for the band edges over many further k-points): 7 s on 16 vCPUs (AMD EPYC).", "Together these used 6.5 vCPU-minutes.", "Of these, the runs added for a study of the band edges with spin–orbit coupling (methods run: r²SCAN, r²SCAN+SOC) used 4.1 vCPU-minutes.", "A calculation may also rest on runs that weren't added for it."]}}